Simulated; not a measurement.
{"formula": "HfWZn4", "space_group": "F-43m", "property": "Bader charges", "method": {"name": "r²SCAN, with Bader's analysis of the density", "program": "our DFT code", "known_error": "In our tests on over 100 crystals, our DFT code's and VASP's mean charges of an element differed by 0.01 e in the median, and by about 0.3 e at most, in perchlorates, where our DFT code's match a calculation with all the electrons."}, "notes": ["A Bader charge is not an oxidation state: in a salt it's usually smaller, and in an alloy it also counts how the atoms share the space.", "Our own script averages the atoms' charges, and gives any maximum of the density on a bond between two like atoms of a non-metal or metalloid to those atoms.", "Electrons between the atoms, as in an electride, count as an atom's unless the density has a maximum there.", "The values leave out spin–orbit coupling."], "values": {"mean_charges_e": {"Hf": 1.46, "W": -0.35, "Zn": -0.28}, "mean_basin_volumes_Å3": {"Hf": 14.1, "W": 20.7, "Zn": 13.3}}, "structure": {"cell": {"a": 7.06}, "sites": [["Hf", "4a", 0, 0, 0], ["W", "4c", 0.25, 0.25, 0.25], ["Zn", "16e", 0.6244, 0.6244, 0.6244]], "relaxed_in": "r²SCAN", "starting_structure": "a calculated one from the Alexandria database"}, "ground_state": {"method": "r²SCAN", "program": "our DFT code", "energy_above_hull_meV_per_atom": 60, "magnetic_order": "none"}, "run_times": {"this_property": ["Our DFT code, r²SCAN single point with Bader charges (6 atoms, 1,024 k-points): 21 s on 4 vCPUs (AMD EPYC)."]}}